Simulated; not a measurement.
{"formula": "YRh3", "space_group": "P6_3/mmc", "property": "orbital make-up of the electronic states", "method": {"name": "r²SCAN, with Löwdin's projections of the states", "program": "our DFT code", "known_error": "In our tests on 61 crystals, our DFT code and VASP agreed within 0.05 eV on a centre and 1 point on a share nine times in ten, but another choice of orbitals often changes a share by 10 to 60% of itself, and typically moves a centre by 0.1 eV, or by 0.3 for an early metal's d and 0.7 for a metal's p."}, "notes": ["Our DFT code projects the states on free atoms' orbitals, made orthogonal by Löwdin's method, and our own script averages over energy, so counts and shares are approximate.", "A shell's centre is the mean energy of the middle 80% of its filled states, over all its element's atoms, and its marks are the means around their 10% and 90% points. Its count includes its share of the bonds, so a formally empty shell has one too.", "Energies are from the Fermi level, and states are counted down to −12 eV, or −17 for Y 4d. A shell may have gaps between its marks, so its centre is a mean and needn't be a level. Weight in a distant band can pull a mark far out, and the centre too.", "Densities of states are of both spins, and are converged to about 5%, except beside narrow peaks and in dips. Those at the Fermi level are averaged over about 0.1 eV, so beside a steep edge they take in its tail.", "The rest of the states lies in shells that aren't named, such as most elements' outer s, or in no orbital, as between the atoms. Most metals' empty p shells aren't projected on, so their neighbours' counts and shares take in part of that weight.", "The d shell of Y is wide enough to take in part of the neighbours' states, so its weight in the filled states and at the Fermi level can be too high."], "caution": "The crystal's structure or ground state is in some doubt; see the notes after the results.", "values": {"filled_shells": {"Y 4d": {"electrons_per_atom": 1.9, "centre_eV": -2.45, "lower_mark_eV": -4.4, "upper_mark_eV": -0.7}, "Rh 4d": {"electrons_per_atom": 8.2, "centre_eV": -2.6, "lower_mark_eV": -4.6, "upper_mark_eV": -0.6}}, "states_at_the_fermi_level_per_eV_per_atom": 0.81, "mean_states_per_eV_per_atom_in_ranges_from_the_fermi_level": {"−1.5 to 0 eV": 1.38, "−0.3 to 0 eV": 0.91, "0 to 0.3 eV": 0.67, "0 to 1.5 eV": 0.67}, "shares_at_the_fermi_level_percent": {"Rh 4d": 81, "Y 4d": 9, "the rest": 10}, "states_at_the_fermi_level_per_eV_per_atom_of_its_element": {"Y 4d": 0.29, "Rh 4d": 0.88}}, "structure": {"cell": {"a": 5.223, "c": 17.369}, "sites": [["Y", "2c", "1/3", "2/3", 0.25], ["Y", "4f", "1/3", "2/3", 0.0422], ["Rh", "2a", 0, 0, 0], ["Rh", "2b", 0, 0, 0.25], ["Rh", "2d", "1/3", "2/3", 0.75], ["Rh", "12k", 0.1672, 0.3344, 0.6265]], "relaxed_in": "r²SCAN", "starting_structure": "a calculated one from the Materials Project"}, "ground_state": {"method": "r²SCAN", "program": "our DFT code", "energy_above_hull_meV_per_atom": 0, "magnetic_order": "none"}, "notes_on_the_results": {"notes": ["Within 1.5 eV of the Fermi level the density of states, per eV and atom and averaged over about 0.1 eV, is highest (1.72) at −1.05 eV. Within 1.5 eV of the Fermi level it is lowest (0.49) at +1.40 eV.", "The remaining notes are on the crystal's structure and ground state.", "Learned potentials relaxed some other structures of this formula and put them higher, and DFT didn't calculate them, so one may still be lower."]}, "run_times": {"this_property": ["Our DFT code, r²SCAN single point with density of states (24 atoms, 192 k-points, 900-point k-mesh for the density of states): 48 s on 16 vCPUs (AMD EPYC)."]}}